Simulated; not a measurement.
{"formula": "Mg5VI12", "space_group": "C2/m", "property": "altermagnetism and spin splitting", "method": {"name": "r²SCAN+U+rVV10 (U = 1 eV on V)", "program": "dft", "known_error": "Its classing of a given order agreed with a second analysis for all 137 antiferromagnets in our tests, so it is as sure as the calculated order and structure."}, "notes": ["The values leave out spin–orbit coupling.", "The remaining notes are on the crystal's structure and ground state.", "In our tests on five chlorides and bromides, the gap in r²SCAN with a U was up to 1.5 eV too narrow.", "r²SCAN+U+rVV10 can choose the wrong magnetic order, or give one to a crystal that really has none."], "values": {"is_altermagnet": false, "largest_spin_moment_within_a_sphere_μB": 2.69}, "structure": {"cell": {"a": 7.173, "b": 12.427, "c": 13.947, "beta": 99.86}, "sites": [["Mg", "2a", 0, 0, 0], ["Mg", "4g", 0, 0.3333, 0], ["Mg", "4h", 0, 0.1667, 0.5], ["V", "2d", 0, 0.5, 0.5], ["I", "4i", 0.2117, 0, 0.6199], ["I", "4i", 0.3737, 0, 0.1215], ["I", "8j", 0.2041, 0.3359, 0.6199], ["I", "8j", 0.126, 0.1667, 0.8781]], "relaxed_in": "r²SCAN+U+rVV10 (U = 1 eV on V)", "starting_structure": "a guess, made by putting other elements into another crystal's structure, and relaxing or resizing it with learned potentials"}, "ground_state": {"method": "r²SCAN+U+rVV10", "program": "dft", "energy_above_hull_meV_per_atom": 0, "magnetic_order": "antiferromagnetic"}, "notes_on_the_results": {"notes": ["In the calculated order, spins are opposed in 2/3 of the V–V pairs at 7.17 Å. The real crystal's pattern can be another.", "It isn't an altermagnet, since a translation takes one spin's atoms to the other's, which makes the two spins' bands the same at every k-point. None of the orders that were searched is one.", "The remaining notes are on the crystal's structure and ground state.", "The spins lie 7.2 Å or more apart and hardly couple, so they would be paramagnetic at all but the lowest temperatures."]}}